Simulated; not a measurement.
{"formula": "MgCo2(PO4)2", "space_group": "C2/c", "property": "magnetic ground state among collinear orders", "method": {"name": "r²SCAN+U (U = 2.3 eV on Co)", "program": "dft", "known_error": "On oxides and halides with a U in our tests, it told rightly whether a magnet has a net moment or is an antiferromagnet in 158 of 184, missed measured ordered moments by 0.3 μB on average, and gave an order to 10 of 11 that really have none. Its competing phases and elements may have used any of our builds. Put on one zero, their energies agreed within 0.13 meV per atom in nine of ten, but about one magnetic run in fifty ended in another state."}, "notes": ["The moments are spins alone, and a site's is that within a sphere whose radius is about 0.4 of its atom's shortest bond.", "A label such as Co1 counts that element's sites, in the structure's order.", "In our tests on oxides, the gap in r²SCAN with a U missed measured ones by 0.5 eV on average, and was about as often too wide as too narrow."], "caution": "Some of these results are doubtful; see the notes after them.", "structure": {"cell": {"a": 16.359, "b": 5.122, "c": 16.056, "beta": 119.5}, "sites": [["Mg", "8f", 0.2191, 0.0384, 0.1211], ["Co", "4a", 0, 0, 0], ["Co", "4e", 0, 0.727, 0.25], ["Co", "8f", 0.1219, 0.4489, 0.9684], ["P", "8f", 0.1037, 0.4777, 0.6454], ["P", "8f", 0.1606, 0.0505, 0.3873], ["O", "8f", 0.0097, 0.4681, 0.6476], ["O", "8f", 0.0922, 0.2878, 0.0778], ["O", "8f", 0.0952, 0.0094, 0.783], ["O", "8f", 0.1098, 0.2327, 0.5908], ["O", "8f", 0.1196, 0.0379, 0.9525], ["O", "8f", 0.1835, 0.3457, 0.4048], ["O", "8f", 0.1895, 0.4964, 0.2409], ["O", "8f", 0.2485, 0.3935, 0.082]], "relaxed_in": "r²SCAN+U (U = 2.3 eV on Co)", "starting_structure": "a calculated one from the Materials Project"}, "values": {"magnetic_order": "ferrimagnetic", "kind_of_order_is_decided_in_this_method": false, "net_moment_μB_per_formula_unit": 3.0, "magnetisation_T": 0.24, "site_moments_μB": {"Co1": 2.62, "Co2": -2.5, "Co3": 2.57, "O2": 0.05, "O3": -0.04, "O4": 0.04, "O5": 0.05, "O8": 0.04}, "list_of_orders": [{"order": "spins opposed in all of the Co2–Co3 pairs at 3.19 Å, none of the Co1–Co3 pairs at 3.24 Å, all at 3.63 Å and half of the Co3–Co3 pairs at 4.31 Å", "energy_meV_per_magnetic_atom": -3.6}, {"order": "spins opposed in all of the Co2–Co3 pairs at 3.19 Å, all of the Co1–Co3 pairs at 3.24 Å, none at 3.63 Å and half of the Co3–Co3 pairs at 4.31 Å", "energy_meV_per_magnetic_atom": -3.1}, {"order": "spins opposed in all of the Co2–Co3 pairs at 3.19 Å, none of the Co1–Co3 pairs at 3.24 Å, none at 3.63 Å and all of the Co3–Co3 pairs at 4.31 Å", "energy_meV_per_magnetic_atom": -3.1}, {"order": "the ground state's order (spins opposed in all of the Co2–Co3 pairs at 3.19 Å, none of the Co1–Co3 pairs at 3.24 Å, none at 3.63 Å and none of the Co3–Co3 pairs at 4.31 Å)", "energy_meV_per_magnetic_atom": -3.1}, {"order": "parallel spins", "energy_meV_per_magnetic_atom": 0}]}, "ground_state": {"method": "r²SCAN+U", "program": "dft", "energy_above_hull_meV_per_atom": 50}, "notes_on_the_results": {"notes": ["By their coarse meshes of k-points, the list's energies can be several meV off.", "The crystal lies 50 meV per atom above another structure of this formula, one from the Materials Project in space group P2_1/c.", "The magnetic order is undecided, since the lowest states are too close to rank with confidence. One of them has opposed spins and no net moment, and the values are for another. Spins are opposed in all of the Co2–Co3 pairs at 3.19 Å and in none of the Co1–Co3 pairs at 3.24 Å.", "No state is clearly lower than this one, of those found from 47 collinear starts. The list's distances and energies, per Co, are from rougher runs with fewer k-points, on the structure relaxed from parallel spins. With the full k-points, and relaxed only where that promised a gain, this state lies 3.1 meV per Co below parallel spins. Relaxing this order promised next to no gain, so its structure is the one to which the parallel start relaxed. The gap depends on the order: in r²SCAN+U and on the same k-points, another state, with opposed spins and no net moment, has a gap that is 0.11 eV wider. The list leaves out further states, from −2.7 up.", "The electrons with a U may settle in several states, and this is the lowest that a search found in this cell."]}}